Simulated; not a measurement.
{"formula": "NaLiNb2Se4", "space_group": "P-3m1", "property": "refractive index and optical absorption", "method": {"name": "r²SCAN by independent particles, moved to HSE06's gap, without excitons, local fields, phonons or spin–orbit coupling", "program": "dft", "known_error": "In our tests on 54 crystals with direct gaps over 1.2 eV, it missed the refractive index measured below the gap by 3% on average, while Abbe numbers were about a quarter too high, and absorption near the edge was often only half the measured."}, "values": {"refractive_index_at_long_wavelengths": 3.43, "electronic_permittivity": 11.8, "refractive_index_at_589_nm": 4.81, "refractive_index_at_589_nm_by_polarisation": {"across c": 5.34, "along c": 3.62}, "birefringence_at_long_wavelengths": 0.808, "birefringence_at_589_nm": 1.721, "abbe_number": null, "onset_of_direct_absorption_at_1_per_μm_eV": 1.59, "onset_above_band_gap_eV": 0.62, "onset_of_direct_absorption_at_10_per_μm_eV": 1.62, "direct_absorption_at_589_nm_per_μm": 37, "efficiency_of_an_ideal_solar_cell_0.5_μm_thick_by_direct_absorption_percent": 15.8}, "structure": {"cell": {"a": 3.545, "c": 14.196}, "sites": [["Na", "1a", 0, 0, 0], ["Li", "1b", 0, 0, 0.5], ["Nb", "2c", 0, 0, 0.2623], ["Se", "2d", "1/3", "2/3", 0.1463], ["Se", "2d", "1/3", "2/3", 0.3785]], "relaxed_in": "r²SCAN", "starting_structure": "a calculated one from the Open Quantum Materials Database"}, "ground_state": {"method": "r²SCAN", "program": "dft", "energy_above_hull_meV_per_atom": 1, "magnetic_order": "none"}, "notes_on_the_results": {"notes": ["Every transition is moved up by 0.23 eV, which makes the least direct gap 1.59 eV, as in HSE06. The band gap in HSE06 is 0.97 eV, and without phonons nothing is absorbed between the two.", "The transition across r²SCAN's least direct gap, at H, is allowed: its Kane energy 2|p|²/m is 2.52 eV, as a mean over polarisations (3.8 across c and 0.00 along c). Several states lie at each end, and the Kane energy is summed over those at one end.", "Some polarisation reaches 1 per μm at 1.59 eV, and at 2.00 eV all of them do, a spread of 0.41 eV. By axis, it is first reached at 1.59 eV across c and 2.00 eV along c.", "Up to 9 eV, the mean ε₂, smoothed by 0.1 eV, has peaks of 16 at 2.2 eV, 13 at 4.5 eV and 12 at 5.6 eV.", "Light of 589 nm lies above the direct gap, so the index there is the real part of a complex one, which we haven't tested and which can change fast with the wavelength. The mean index doesn't rise from 656 nm to 486, where it is 4.36 and 3.39, so it has no Abbe number.", "Sunlight (AM1.5G) offers 50.0 mA/cm² above the band gap of 0.97 eV, of which a film 500 nm thick on a mirror, with no reflection at its front, absorbs 25.9 by direct transitions. With only the radiative loss of a perfect absorber with that gap, a film's efficiency would be 15.8%. With so indirect a gap a real film also absorbs with a phonon's help, as silicon does, and could be far more efficient.", "The onsets share the error of HSE06's gap. In our tests on 27 semiconductors to which it gave under 1 eV, HSE06 missed the measured gap by 0.2 eV on average.", "The remaining notes are on the crystal's structure and ground state.", "At its size, the gap in r²SCAN is typically 20 to 40% too narrow, by our tests, and can be under half the real one."]}, "run_times": {"this_property": ["HSE06 single point with band energies (8 atoms, 144 k-points, bands at 3 k-points): 29 s on 16 vCPUs (AMD EPYC).", "HSE06 single point (8 atoms, 144 k-points): 18 s on 16 vCPUs (AMD EPYC).", "r²SCAN single point with independent-particle optics (8 atoms, 300 k-points, 92 bands, k·p interpolation between the k-points): 38 s on 4 vCPUs (AMD EPYC).", "r²SCAN single point with independent-particle optics (8 atoms, 300 k-points, 1 k-point for the optics, 22 empty bands): 14 s on 4 vCPUs (AMD EPYC).", "Together these used 16 vCPU-minutes."]}}